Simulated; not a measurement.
{"step": "Hf(NH)F* → HfF* + NH*", "face": "HfN(100)", "about": "Part of a network of reactions for the thermal atomic layer deposition of HfN on itself. The slab was cut from the crystal at rev-vdW-DF2's lattice (a = 4.529 Å), and is 6.9 Å thick, with its lowest 50% of atoms held and Hf and N outermost. In rev-vdW-DF2 it had the lowest surface energy of 6 endings with the film's own formula, of 6 low-index faces that aren't polar, each in its smallest cell. In rev-vdW-DF2's tests of this slab with Cl, CO and an adatom, a finer k-mesh than the energies' moved an energy of adsorption by up to 0.02 eV (1.1%), a wider cell (where the site was the same) by 0.01 eV (0.6%), and more held layers by 0.07 eV (3.0%), where the percentages are of those energies' mean size. Its low work function can bring the program's warning of density in the vacuum, but 7.5 Å more vacuum moved the energies of NH₃, NH₂ and Br by at most 0.001 eV (0.1% of their binding). Vibrations are taken on a rigid slab, so by the reduced mass the stretch of a bond to one of its N, other than H's, can be a quarter or more too low.", "method": "Plane-wave PAW DFT in our DFT code. rev-vdW-DF2 made the structures and vibrations, from starts that learned potentials proposed, and r²SCAN+rVV10, optB88-vdW and RPBE are single points on those structures. optB88-vdW is close kin to rev-vdW-DF2, so their agreement shows little, and RPBE has no dispersion, so it binds large fragments too weakly. A star marks what is adsorbed. Each fragment is alone in its cell on a clean face, where a film that grows is crowded and rough. Energies are electronic, with no zero-point energy unless they say so. The slab is Hf40N40, with its lowest 40 atoms held, in a cell of 1.03 nm² by 25 Å, with a dipole correction. Its k-mesh is 2×2 shifted for structures and 3×3 for energies, which are extrapolated from a Gaussian smearing of 0.2 eV. Each energy had a search for lower electronic states. rev-vdW-DF2's also tested for a magnet, and the other methods have spin only where it found one. Wavenumbers are with the slab held still, so by the reduced mass the stretch of a bond to one of its atoms is too low, by up to about half where that atom is much the lighter. Reactants and products are each at their lowest found, and apart, from runs that aren't among those timed here. Atoms count as bonded within 1.22 times the sum of their covalent radii plus 0.1 Å, and hollows of different stacking aren't told apart.", "search": "The learned potential PET-MAD began 18 scans and 40 guesses with the bonds half made, and refined the lowest, which it also tried at 24 other places. Another learned potential climbed from 32 copies of the lowest tops. DFT tried 2 of the lowest paths, and a lower one may exist. Moves between sites and conformers are taken to be faster than the step. One calculator jumped between all these structures, which is the likely cause of any warning on its trajectory's energy.", "known_errors": ["Against 15 barriers of small molecules on Ru, Rh, Ir and NiAl, derived from measurements (three are those of functionals that match molecular beams, one of them RPBE), the mean absolute error was 0.41 eV (46% of the mean size) in rev-vdW-DF2, 0.50 (55%) in r²SCAN+rVV10, 0.35 (39%) in optB88-vdW and 0.16 (18%) in RPBE. On average rev-vdW-DF2 put the 7 from the gas 0.56 eV (77%) too low, the 5 splittings on the surface 0.29 eV (31%) too low and the 3 recombinations 0.28 eV (22%) too high. In rev-vdW-DF2, 29 differences between them of over 0.2 eV (0.87 on average) were 58% off, and 86% had the right sign. So rev-vdW-DF2 missed our pass mark (0.2 eV and 25%, with differences under 50% off and 85% right in sign). RPBE met it. Trends between faces are barely tested. No measured case had a halogen, a precursor or a large ligand, or was on Mo or a silicide.", "In all 26 whole reactions that were checked against tabulated enthalpies (of metal halides, carbonyls and RuO₄), all four methods put the way from the gaseous precursor to the film too far uphill, by a mean 1.6 to 1.9 eV a molecule (47% to 57% of the mean size). Their spread doesn't show this error, and how it's shared among the steps is unknown.", "A random 162 steps were searched again on PET-MAD alone, about three times as hard and from another seed. In rev-vdW-DF2 its top was over 0.1 eV lower (about 14% of a typical barrier) in 24, and that much higher in 11. Only 10 of the lower ones were converged saddles that lead to the products, and those were at most 0.5 eV lower.", "As a test of the program alone, VASP made r²SCAN+rVV10 single points on the same structures for 1099 steps of smaller fragments without spin. Its barriers differed from our DFT code's by a mean 0.004 eV (0.6% of their mean size), and by at most 0.03."], "outcome": "The top is a saddle that was converged on DFT's forces, with a negative curvature along its mode. DFT relaxations from its two sides gave the structures before and after it. Those could stop at 0.05 eV/Å, so either may be a shelf and no true minimum.", "top_above_the_reactants_eV": {"rev-vdW-DF2": 2.68, "r²SCAN+rVV10": 2.75, "optB88-vdW": 2.59, "RPBE": 2.6, "range": "0.16 eV, 6% of their mean size (0.16 eV without RPBE)"}, "reaction_energy_eV": {"rev-vdW-DF2": 2.4, "r²SCAN+rVV10": 2.3, "optB88-vdW": 2.3, "RPBE": 1.87, "range": "0.53 eV, 24% of their mean size (0.10 eV without RPBE)", "signs": "agree"}, "rates": {"about": "By transition-state theory, at kT/h over the highest in free energy of the top and the two sides, with no tunnelling, diffusion or count of equivalent paths. Where two fragments meet, a constant is per site, and is to be multiplied by both coverages. The adsorbate's atoms vibrate harmonically on a rigid slab, with imaginary modes and those under 50 cm⁻¹ raised to that, which understates the entropy of what is loosely bound.", "°C": [200, 300, 400], "forward": {"rev-vdW-DF2_zero_point_change_to_the_top_eV": -0.03, "rev-vdW-DF2_prefactor_over_the_top_at_300_°C_per_s": "9.9e+12", "log10_rate_constant_per_s": {"rev-vdW-DF2": [-15.2, -10.3, -6.8], "r²SCAN+rVV10": [-16.0, -10.9, -7.3], "optB88-vdW": [-14.4, -9.5, -6.2], "RPBE": [-14.4, -9.6, -6.2], "range": [1.6, 1.4, 1.1], "range_without_RPBE": [1.6, 1.4, 1.1]}}, "backward": {"rev-vdW-DF2_zero_point_change_to_the_top_eV": -0.02, "rev-vdW-DF2_prefactor_over_the_top_at_300_°C_per_s": "5.4e+11", "log10_rate_constant_per_s": {"rev-vdW-DF2": [8.9, 9.4, 9.8], "r²SCAN+rVV10": [7.1, 7.9, 8.5], "optB88-vdW": [8.8, 9.3, 9.7], "RPBE": [4.1, 5.4, 6.4], "range": [4.8, 4.0, 3.4], "range_without_RPBE": [1.8, 1.5, 1.3]}}}, "in_rev-vdW-DF2": {"apart": {"Hf(NH)F*": "Hf to 4 Hf and 1 N; F to 1 Hf; N to 1 Hf", "HfF*": "Hf to 4 Hf and 1 N", "NH*": "N to 1 Hf"}, "along_the_path": {"before": {"eV_against_the_top_on_the_structures_mesh": -2.67, "parting_Hf1–N3_Å": 1.98, "bonded": "Hf to 4 Hf and 1 N; F to 1 Hf; N to 1 Hf"}, "top": {"eV_against_the_top_on_the_structures_mesh": 0.0, "parting_Hf1–N3_Å": 4.07, "bonded": "Hf to 4 Hf and 1 N; F to 1 Hf; N to 2 Hf"}, "after": {"eV_against_the_top_on_the_structures_mesh": -0.11, "parting_Hf1–N3_Å": 4.95, "bonded": "Hf to 4 Hf and 1 N; F to 1 Hf; N to 1 Hf"}}, "at_the_top": {"bonds_to_the_slab_Å": {"Hf1–N(s)": [2.11], "Hf1–Hf(s)": [3.07, 3.07, 3.11, 3.12], "F2–Hf(s)": [2.23], "N3–Hf(s)": [1.93, 2.72]}, "own_bonds_Å": {"Hf1–F2": 2.04, "N3–H4": 1.02}, "bader_charge_e": -1.09, "bader_charges_e": {"Hf1": 0.74, "F2": -0.78, "N3": -1.39, "H4": 0.34}, "work_function_eV": {"clean": 2.87, "with_it": 3.14}, "d_band_centre_of_the_bonded_atoms_when_clean_eV": 1.44, "largest_move_of_a_slab_atom_Å": 0.44, "wavenumbers_cm-1": "17 71 74 143 143 210 263 272 442 555 667 3493", "structure_Å": "Hf1 0.00 0.00 2.06; F2 1.83 -0.88 2.18; N3 -4.04 0.43 1.94; H4 -3.78 0.67 2.89; Hf(s) 0.94 2.14 -0.02; Hf(s) 2.03 -0.94 -0.04; Hf(s) -2.15 1.06 0.08; Hf(s) -1.07 -1.97 -0.04; N(s) -0.05 0.08 -0.05; Hf(s) -5.00 0.12 0.29"}}, "doubts": ["Some of these results are doubtful; see the notes after them."], "notes_on_the_results": {"doubts": ["On a rigid slab the saddle has no imaginary mode, so its lowest one is left out of the rates."]}, "run_times": ["a search for a fragment's poses with the learned potential PET-MAD (84 atoms): 709 s on 16 vCPUs (Intel Xeon).", "a search for a step's saddles with the learned potential PET-MAD (84 atoms): 1,083 s on 16 vCPUs (AMD EPYC).", "rev-vdW-DF2 search for a saddle and its ends in our DFT code, with the learned potential PET-MAD choosing the steps (84 atoms): 2,626 s on 16 vCPUs (AMD EPYC).", "rev-vdW-DF2 relaxation of a slab in our DFT code (80 atoms): 41 s on 16 vCPUs (AMD EPYC).", "rev-vdW-DF2 single point on a slab in our DFT code, with a search for lower electronic states, 3 runs (80 to 84 atoms): 50 to 641 s each on 16 vCPUs (AMD EPYC, Intel Xeon).", "r²SCAN+rVV10 single point on a slab in our DFT code, with a search for lower electronic states, 2 runs (80 to 84 atoms): 185 to 533 s each on 16 vCPUs (AMD EPYC, Intel Xeon).", "optB88-vdW single point on a slab in our DFT code, with a search for lower electronic states, 2 runs (80 to 84 atoms): 68 to 154 s each on 16 vCPUs (AMD EPYC, Intel Xeon).", "RPBE single point on a slab in our DFT code, with a search for lower electronic states, 2 runs (80 to 84 atoms): 60 to 68 s each on 16 vCPUs (AMD EPYC).", "searches for saddles and their ends with a learned potential, and not DFT (84 atoms): 21 s on one shared H100.", "rev-vdW-DF2 force constants of an adsorbate by finite differences in our DFT code (84 atoms): 905 s on 16 vCPUs (Intel Xeon)."]}